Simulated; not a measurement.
{"formula": "Y2Cu3Al", "space_group": "Fmmm", "property": "orbital make-up of the electronic states", "method": {"name": "r²SCAN, with Löwdin's projections of the states", "program": "our DFT code", "known_error": "In our tests on 61 crystals, our DFT code and VASP agreed within 0.05 eV on a centre and 1 point on a share nine times in ten, but another choice of orbitals often changes a share by 10 to 60% of itself, and typically moves a centre by 0.1 eV, or by 0.3 for an early metal's d and 0.7 for a metal's p."}, "notes": ["Our DFT code projects the states on free atoms' orbitals, made orthogonal by Löwdin's method, and our own script averages over energy, so counts and shares are approximate.", "A shell's centre is the mean energy of the middle 80% of its filled states, over all its element's atoms, and its marks are the means around their 10% and 90% points. Its count includes its share of the bonds, so a formally empty shell has one too.", "Energies are from the Fermi level, and states are counted down to −12 eV, or −17 for Y 4d and Al 3p. A shell may have gaps between its marks, so its centre is a mean and needn't be a level. Weight in a distant band can pull a mark far out, and the centre too.", "Densities of states are of both spins, and are converged to about 5%, except beside narrow peaks and in dips. Those at the Fermi level are averaged over about 0.1 eV, so beside a steep edge they take in its tail.", "The rest of the states lies in shells that aren't named, such as most elements' outer s, or in no orbital, as between the atoms. Most metals' empty p shells aren't projected on, so their neighbours' counts and shares take in part of that weight.", "The d shell of Y is wide enough to take in part of the neighbours' states, so its weight in the filled states and at the Fermi level can be too high."], "values": {"filled_shells": {"Y 4d": {"electrons_per_atom": 2.1, "centre_eV": -2.18, "lower_mark_eV": -4.9, "upper_mark_eV": -0.2}, "Cu 3d": {"electrons_per_atom": 9.7, "centre_eV": -3.18, "lower_mark_eV": -3.8, "upper_mark_eV": -2.4}, "Al 3p": {"electrons_per_atom": 2.7, "centre_eV": -2.13, "lower_mark_eV": -4.7, "upper_mark_eV": -0.3}}, "states_at_the_fermi_level_per_eV_per_atom": 0.68, "mean_states_per_eV_per_atom_in_ranges_from_the_fermi_level": {"−1.5 to 0 eV": 0.53, "−0.3 to 0 eV": 0.66, "0 to 0.3 eV": 0.78, "0 to 1.5 eV": 0.64}, "shares_at_the_fermi_level_percent": {"Y 4d": 48, "Al 3p": 22, "Cu 3d": 9, "the rest": 21}, "states_at_the_fermi_level_per_eV_per_atom_of_its_element": {"Y 4d": 0.97, "Cu 3d": 0.12, "Al 3p": 0.89}}, "structure": {"cell": {"a": 7.303, "b": 8.537, "c": 14.778}, "sites": [["Y", "8f", 0.25, 0.25, 0.25], ["Y", "8g", 0.2399, 0, 0], ["Cu", "8i", 0, 0, 0.1668], ["Cu", "16m", 0, 0.2484, 0.4169], ["Al", "8i", 0, 0, 0.3343]], "relaxed_in": "r²SCAN", "starting_structure": "a calculated one from the Alexandria database"}, "ground_state": {"method": "r²SCAN", "program": "our DFT code", "energy_above_hull_meV_per_atom": 75, "magnetic_order": "none"}, "notes_on_the_results": {"notes": ["Within 1.5 eV of the Fermi level the density of states, per eV and atom and averaged over about 0.1 eV, is highest (0.83) at +0.30 eV. Within 1.5 eV of the Fermi level it is lowest (0.32) at −1.35 eV.", "The remaining notes are on the crystal's structure and ground state.", "Another structure of this formula, one from Alexandria in space group P6_3/mmc, lies 35 meV per atom below the crystal."]}, "run_times": {"this_property": ["Our DFT code, r²SCAN single point with density of states (12 atoms, 7×7×7 k-mesh, 13×13×13 k-mesh for the density of states): 64 s on 16 vCPUs (Intel Xeon)."]}}